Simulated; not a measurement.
{"title": "Self-diffusion of Zr in ZrB₂, by Zr vacancies", "series": ["Guests in ZrB₂, on the Zr site"], "method": "Plane-wave PAW DFT in our DFT code, in a neutral periodic cell of the ideal crystal, of fixed size, at 0 K, with no zero-point energy or spin–orbit coupling. The learned potential PET-OMat-S 1.0 proposed starting structures, and gives none of the values. r²SCAN relaxed them with quicker settings: a 2×2×2 k-mesh, a smearing of 0.2 eV, coarser grids, larger cores for a host's late metals, and plane waves that fade out around 390 eV. r²SCAN's energies are single points at those structures, on a 5×5×5 mesh (interpolated from a coarser one) with that cutoff at 390 eV and a search for lower electronic and magnetic states, and are extrapolated from a smearing of 0.1 eV to none. PBEsol, RPBE and optB86b-vdW gave single points on the coarse mesh, with spin only where r²SCAN has moments and with those structures stretched to each one's own lattice, and take r²SCAN's correction for the mesh.", "search": "The potential found 8 forms and tried 33 paths between them. r²SCAN then made 8 relaxations, screened the saddles that could matter by single points, and made 5 climbing-image elastic bands, from bent starts. No saddle's vibrations were calculated. The search allows one vacancy, within 5.8 Å of the guest, and at most one host atom on a wrong site, so it leaves out clusters of vacancies. This is diffusion through the perfect lattice, while in a real film grain boundaries are often much faster.", "definitions": "The guest is one marked atom of the host's. The migration barrier is the highest saddle of the lowest path found on which the guest can travel without end, over the defect's lowest form. The activation energy also has the cost of making the vacancy. A removed host atom goes to a reservoir at either of two limits. Each is where the host meets that pure element (hexagonal close-packed Zr; α-rhombohedral B) or, if that comes first, where the other element's vacancies cost nothing. Each method has its own limits, which are named as in r²SCAN. These are outer bounds, which ignore antisites, the host's other compounds and any that the guest would form. A relaxation volume is by how much the defect would swell the crystal at a fixed shape (which the bulk modulus also assumes), and directions are on the conventional cell's three axes.", "known_errors": "Against measurements, the main method's activation energies with equilibrium vacancies, taken at a pure element's chemical potential or midway between the two and not at these records' narrower limits, were 51% off on average (2.25 eV, and at worst 101% too high, for Mo in MoSi₂) for 10 cases in TiC, ZrC, NbC, NiAl, MoSi₂, TiSi₂, CoSi₂ and TiN, and 9 were too high. That misses our mark for the values. The other functionals erred alike. The cell's size and the search's limits explain a part. The rest, which wasn't tested, is probably that real samples are off stoichiometry, and diffuse by clusters of defects or along boundaries. So diffusion in a real film may be many decades faster. The barrier wasn't checked apart from the other terms. In tests, a final mesh 1.6 times as dense moved 9 barriers by 0.01 eV on average (0.4% of their size, and 0.03 eV at most), and 21 vacancies' formation energies by 0.03 eV on average (1.4% of their size, and 0.13 eV at most). Cells of twice the size moved 14 barriers by 0.09 eV on average (3.0% of their size, and 0.39 eV at most), and 12 vacancies' formation energies by 0.07 eV on average (2.3% of their size, and 0.29 eV at most). VASP in our DFT code's place moved 7 barriers by 0.01 eV on average (0.3% of their size, and 0.02 eV at most), and 4 vacancies' formation energies by 0.01 eV on average (0.3% of their size, and 0.02 eV at most). The search can miss a lower path or form. Of 53 routes that a test searched again, twice as hard and with other potentials, 4 ended with a saddle or a resting form over 0.1 eV lower, and 2 with one that much higher, by up to 23% of the barrier. ", "host": {"name": "ZrB₂", "structure": "AlB₂ type", "space_group": "P6/mmm (191)", "r²SCAN lattice constants, Å": [3.168, 3.168, 3.551], "r²SCAN bulk modulus, GPa": 243, "supercell": "192 sites, at least 12.67 Å from their images", "formation energy, eV per atom": {"r²SCAN": -1.07, "PBEsol": -1.08, "RPBE": -1.0, "optB86b-vdW": -1.05}, "r²SCAN mean Bader charges, e": {"Zr": 1.65, "B": -0.83}, "r²SCAN chemical potentials, in eV from the pure elements'": {"Zr-rich": {"Zr": 0.0, "B": -1.6}, "B-rich": {"Zr": -3.2, "B": 0.0}}}, "values": {"migration barrier, eV": {"r²SCAN": 6.1, "PBEsol": 6.25, "RPBE": 5.93, "optB86b-vdW": 6.06}, "vacancy's formation energy, eV": {"against pure Zr": {"r²SCAN": 5.22, "PBEsol": 5.71, "RPBE": 5.01, "optB86b-vdW": 5.39}, "Zr-rich": {"r²SCAN": 5.22, "PBEsol": 5.71, "RPBE": 5.01, "optB86b-vdW": 5.39}, "B-rich": {"r²SCAN": 2.02, "PBEsol": 2.47, "RPBE": 2.02, "optB86b-vdW": 2.24}}, "activation energy with equilibrium vacancies, eV": {"Zr-rich": {"r²SCAN": 11.32, "PBEsol": 11.96, "RPBE": 10.94, "optB86b-vdW": 11.46}, "B-rich": {"r²SCAN": 8.12, "PBEsol": 8.71, "RPBE": 7.95, "optB86b-vdW": 8.3}}, "directions": "That barrier is for travel within the (0 0 1) plane or any equivalent. A vacancy that goes further than 5.8 Å from the guest wasn't tried, and might open more directions at that barrier.", "migration barrier in all three dimensions (an upper bound), eV": {"r²SCAN": 8.3, "PBEsol": 8.47, "RPBE": 7.93, "optB86b-vdW": 8.27}, "agreement": "r²SCAN, PBEsol, RPBE and optB86b-vdW put the migration barrier from 5.93 to 6.25 eV, a spread of 5% of r²SCAN's value."}, "rates": {"about": "Each is log₁₀ of a rate in s⁻¹, as ν exp(−E/kT) with that functional's energy. ν is 5.8 THz, the frequency in a sine-shaped well of the limiting hop's r²SCAN height, length and mass. That leaves out the entropy and the number of equivalent hops, which can add two or more decades, and an error of 0.1 eV is 0.75 decades at 400 °C.", "one vacancy's passages over the highest saddle": {"100 °C": {"r²SCAN": -69.6, "PBEsol": -71.6, "RPBE": -67.4, "optB86b-vdW": -69.1}, "400 °C": {"r²SCAN": -32.9, "PBEsol": -34.0, "RPBE": -31.7, "optB86b-vdW": -32.6}, "800 °C": {"r²SCAN": -15.9, "PBEsol": -16.6, "RPBE": -15.1, "optB86b-vdW": -15.7}}}, "the lowest form, in r²SCAN": {"form": "The guest is on a site of Zr, 0.01 Å from its centre. Empty site: Zr (3.6 Å from the guest).", "guest's nearest atoms' distances, Å": {"B": [2.54, 2.54, 2.54, 2.54, 2.54, 2.54, 2.55, 2.55, 2.55, 2.55, 2.55, 2.55], "Zr": [3.16, 3.16, 3.16, 3.16, 3.16, 3.16]}, "guest's Bader charge, e": 1.67, "guest's Bader volume, Å³": 11.8, "guest's moment, μB": 0.0, "relaxation volume, Å³": -3.6, "atoms around the guest (x y z from it, Å)": "B -1.58 -0.92 1.76; B 1.58 0.91 1.76; B 0.00 -1.83 1.76; B 0.00 1.83 1.76; B -1.58 0.91 1.76; B 1.58 -0.91 1.76; B -1.56 0.90 -1.80; B 1.56 -0.90 -1.80; B -1.56 -0.90 -1.80; B 1.56 0.90 -1.80; B 0.00 -1.80 -1.80; B 0.00 1.80 -1.80; Zr -3.16 0.00 -0.02; Zr -1.58 2.74 -0.02; Zr 3.16 0.00 -0.02; Zr 1.58 -2.74 -0.02; Zr 1.58 2.74 -0.02; Zr -1.58 -2.74 -0.02"}, "the highest saddle, in r²SCAN": {"on a hop in which": "an atom of Zr moves 3.08 Å", "that atom's nearest atoms' distances, Å": {"B": [2.25, 2.25, 2.26, 2.26], "Zr": [2.81, 2.82]}, "guest's nearest atoms' distances, Å": {"B": [2.52, 2.52, 2.52, 2.52, 2.52, 2.52, 2.57, 2.57, 2.57, 2.57, 2.74, 2.74], "Zr": [2.82, 3.12, 3.12, 3.14, 3.14]}, "guest's Bader charge, e": 1.53, "guest's Bader volume, Å³": 12.3, "guest's moment, μB": 0.0, "relaxation volume, Å³": 2.3, "atoms around the guest (x y z from it, Å)": "B -1.53 0.89 -1.79; B -1.53 0.89 1.79; B -1.52 -0.94 -1.78; B 0.06 1.78 -1.78; B -1.52 -0.94 1.78; B 0.06 1.78 1.78; B 0.10 -1.86 -1.78; B 1.66 0.85 -1.78; B 0.10 -1.86 1.78; B 1.66 0.85 1.78; B 1.59 -0.92 -2.03; B 1.59 -0.92 2.03; Zr 2.44 -1.41 0.00; Zr -1.53 2.71 0.00; Zr -3.12 -0.03 0.00; Zr -1.47 -2.77 0.00; Zr 1.66 2.66 0.00"}, "path": {"about": "Energies here are r²SCAN's with the quicker settings, over form A, which is the lowest with the final ones. These hops can be repeated without end, and each round advances the guest by 1.58 Å along [1 1 0] on average.", "forms": {"A": {"energy, eV": 0.0, "form": "The guest is on a site of Zr, 0.01 Å from its centre. Empty site: Zr (3.6 Å from the guest)."}, "B": {"energy, eV": 0.0, "form": "The guest is on a site of Zr, 0.04 Å from its centre. Empty site: Zr (3.1 Å from the guest)."}}, "hops": [{"from": "B", "to": "B", "in which": "the guest moves 3.08 Å", "top, eV": 6.09}, {"from": "B", "to": "B", "in which": "an atom of Zr moves 3.08 Å", "top, eV": 6.08}]}, "run_times": ["r²SCAN relaxation of the perfect supercell, in our DFT code (192 atoms): 78 s on 16 vCPUs (AMD EPYC).", "r²SCAN single points at the full cutoff, on the fine mesh with a search for lower electronic states, and on the coarse mesh, in our DFT code, 7 runs (191 to 192 atoms): 706 to 1,146 s each on 16 vCPUs (AMD EPYC, Intel Xeon).", "single points in PBEsol, RPBE, optB86b-vdW, in our DFT code, 3 runs (191 to 192 atoms): 275 to 1,132 s each on 8 vCPUs (AMD EPYC, Intel Xeon).", "relaxations of a reference crystal or molecule in each functional, in our DFT code, 6 runs (2 to 36 atoms): 6 to 49 s each on 8 vCPUs (AMD EPYC).", "a search for forms and paths with the learned potential PET-OMat-S 1.0, which only proposes structures (191 atoms): 1,382 s on 8 vCPUs (AMD EPYC).", "a stretch of the search for the lowest path, which is many r²SCAN relaxations and elastic bands, in our DFT code, 2 runs (191 atoms): 53 to 3,122 s each on 16 vCPUs (AMD EPYC).", "a search for single sites' forms with the learned potential PET-OMat-S 1.0, which only proposes structures (191 atoms): 496 s on 4 vCPUs (Intel Xeon).", "r²SCAN relaxations of one site, in our DFT code (191 atoms): 77 s on 8 vCPUs (AMD EPYC)."]}